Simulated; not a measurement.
{"material": "amorphous SiO₂/largely crystalline HfO₂ with an oxide layer of 75% Sn and 25% Li", "family": "dipole layers between amorphous silica and largely crystalline hafnia", "design": {"dopant": "Sn", "codopant": "Li", "share": 25}, "added_cations_1e14_per_cm2": {"Li": 1.81, "Sn": 5.44}, "method": "Learned potentials made this structure. NEP89 quenched the two films, and PET-MAD relaxed them, and then, with every mass set to 25 u, melted the middle of the stack at 5000 K, held it at 3200 K for 4.5 ps, cooled it to 1400 K in 9 ps and then to 100 K, and relaxed it. r²SCAN at 500 eV (PAW, Γ point, dipole correction) then relaxed it for up to 12 steps, towards 0.12 eV/Å. Atoms tagged 0 stayed where the potentials put them, and those tagged 2 moved as one body. The undoped stacks' and crystalline oxides' values were calculated beforehand in the DFT code, with the same PAW files. A threshold shift is the vacuum step of a blank, which is the same stack with a layer of HfO₂, less this stack's.", "check_against_measurements": "This method missed its check: for six elements, differences between mean shifts were 0.32 V off, where 0.25 was allowed and predicting no change gives 0.44. That supports a large change's direction, and not its size. The other quantities are unchecked. No measured shift was compared for Li. No measured shift was compared for Sn.", "limits": "There is no silicon channel, gate metal or fixed charge, and the layer was put at the interface by hand. The potentials have no explicit long-range electrostatics. PET-MAD's energies favour large dipoles more than r²SCAN's do, so it probably exaggerates differences between layers. The slab's free faces can set its gap. The melt's height is fixed by an assumed volume for each oxide, which the added thickness mostly repeats.", "note": "This is one small glass. Its step scatters from glass to glass by 0.6 to 1.2 V, depending on the layer, so only the mean of many is a prediction. A state's shares are as the DFT code divides it among the atoms, and another division would give other shares.", "zero_of_the_shifts": "The blank only adds HfO₂ to HfO₂, which should shift nothing, yet its vacuum step lies 0.26 ± 0.05 V from that of the stack with no layer, for an unknown cause. So the zero of these shifts is unsure by about that much, and those from the blank were mostly more negative than the measured ones.", "threshold_shift_of_all_cells_V": {"mean": -0.307, "standard_error": 0.076, "cells": 122, "mean_from_the_stack_with_no_layer": -0.059}, "r2SCAN": {"vacuum_step_hafnia_less_silica_eV": -1.549, "slab_gap_eV": 2.289, "highest_filled_state_shares": {"Si": 0.03, "O": 0.96, "Hf": 0.01, "Sn": 0.01, "Li": 0.0}, "lowest_empty_state_shares": {"Si": 0.01, "O": 0.56, "Hf": 0.03, "Sn": 0.39, "Li": 0.01}, "threshold_shift_V": -0.543, "largest_force_left_eV_per_angstrom": 0.119, "dopants": {"Li": {"effective_coordination_number": 3.78, "oxygen_bond_angstrom": 2.019, "share_of_its_oxygens_on_Si": 0.38, "share_of_its_oxygens_on_Hf": 0.5}, "Sn": {"effective_coordination_number": 5.04, "oxygen_bond_angstrom": 2.043, "share_of_its_oxygens_on_Si": 0.3, "share_of_its_oxygens_on_Hf": 0.52}}, "Si_O_Si_bridges": 44, "oxygens_on_one_Si": 8, "O_O_bonds": 0}, "structure_from_the_learned_potentials": {"cell_angstrom": [10.5, 10.5, 29.0], "elements": "Si O Si Si Si O O O O Si O O Si O O O O O Si O O Si O O Si Si O Si O Si O O O O Si O O Si O Si O O O Si Si O Si Si Si O Si O O O Si O O O O O O O O Si O O O O O Si O O O Hf Hf Hf Hf Hf Hf O Hf O Hf O O O O O Hf Hf O O O O Hf O O O Hf O O O O O Hf O O O O Hf Hf Hf Hf O O O O O O O O Hf O Hf O O O Hf O O O O Hf O O O O Hf O Hf O O Hf O O O Sn O Sn O Sn Sn Li O O O O O O O Li O O Sn Sn", "tags": "111101100011101111100011001001100010010001111001001111000110010000110111121221211111212122211222211112121211212212112211112112211122112222221222111111111111111111111", "positions_angstrom": [[8.904, 8.657, 11.992], [7.603, 1.5, 12.16], [4.813, 8.688, 10.708], [2.431, 7.503, 9.54], [8.864, 7.868, 6.446], [10.147, 2.332, 11.957], [1.478, 6.578, 10.448], [5.533, 2.681, 6.783], [7.373, 4.471, 6.143], [2.384, 2.802, 8.999], [3.201, 8.701, 10.289], [9.284, 4.194, 10.4], [5.365, 5.044, 12.004], [10.433, 10.126, 8.674], [5.134, 10.246, 10.536], [8.864, 1.254, 9.9], [8.257, 8.466, 10.514], [3.244, 1.648, 9.769], [7.474, 7.572, 9.416], [9.747, 3.645, 5.494], [7.304, 3.575, 8.587], [9.928, 2.061, 5.874], [0.043, 3.319, 17.843], [2.757, 10.264, 13.142], [4.35, 5.27, 8.903], [6.373, 3.944, 7.293], [3.431, 8.25, 14.69], [0.784, 9.171, 7.662], [3.167, 4.187, 8.784], [0.84, 6.605, 11.919], [0.688, 4.919, 12.144], [6.188, 0.344, 5.764], [8.029, 0.079, 7.61], [1.421, 7.861, 8.347], [0.114, 3.672, 11.139], [2.064, 2.247, 7.535], [4.922, 0.519, 8.117], [6.102, 2.06, 11.909], [10.311, 8.581, 6.525], [8.949, 4.845, 6.276], [3.718, 6.763, 8.982], [9.956, 7.404, 12.087], [7.883, 8.589, 13.248], [8.444, 4.643, 9.116], [4.736, 1.005, 9.651], [1.906, 10.106, 6.978], [2.13, 1.106, 6.402], [9.058, 1.173, 11.517], [5.07, 1.144, 6.617], [5.334, 5.141, 7.634], [3.664, 1.067, 13.553], [5.762, 9.065, 15.221], [5.728, 2.1, 10.32], [7.68, 5.978, 9.597], [7.746, 10.481, 6.004], [3.649, 1.097, 5.818], [9.071, 6.394, 5.771], [5.012, 5.038, 10.396], [5.08, 1.124, 12.784], [9.815, 1.931, 7.503], [0.899, 1.515, 5.403], [5.948, 3.576, 12.415], [9.45, 4.824, 7.833], [9.256, 0.728, 8.442], [8.181, 7.773, 7.931], [7.981, 8.925, 5.564], [4.075, 5.448, 12.991], [3.099, 2.6, 13.665], [8.751, 1.072, 5.287], [2.171, 8.797, 13.732], [5.906, 7.942, 9.697], [1.171, 3.193, 10.009], [5.422, 3.347, 16.116], [7.09, 9.098, 23.284], [7.179, 4.744, 19.633], [8.84, 6.514, 22.185], [5.337, 1.262, 22.183], [3.502, 4.665, 19.595], [5.338, 6.511, 22.186], [8.688, 6.242, 20.08], [8.788, 7.494, 18.337], [3.935, 8.398, 17.755], [0.031, 9.552, 16.292], [5.462, 6.154, 20.122], [1.836, 10.393, 23.654], [0.141, 8.401, 18.13], [0.093, 5.105, 21.706], [1.808, 3.692, 19.814], [0.089, 9.1, 23.285], [1.838, 6.512, 22.19], [0.085, 10.354, 21.701], [2.056, 8.885, 19.658], [3.736, 6.001, 18.162], [3.586, 10.349, 21.699], [0.089, 3.848, 23.287], [7.089, 2.375, 21.895], [1.836, 2.698, 23.71], [5.299, 8.908, 19.898], [8.934, 2.078, 18.383], [3.885, 0.941, 15.213], [8.897, 0.987, 20.067], [8.84, 7.949, 23.712], [1.886, 0.876, 19.97], [5.338, 10.39, 23.656], [7.078, 10.045, 19.59], [0.089, 7.631, 21.895], [8.838, 4.616, 15.565], [10.298, 0.527, 17.896], [8.836, 10.391, 23.659], [3.644, 10.14, 19.564], [8.84, 1.263, 22.184], [3.589, 9.098, 23.283], [0.263, 9.983, 19.6], [1.838, 7.952, 23.713], [4.402, 0.42, 17.769], [8.864, 3.591, 19.863], [7.09, 10.348, 21.699], [3.588, 7.624, 21.897], [5.34, 1.047, 20.022], [7.011, 8.561, 18.101], [5.897, 6.327, 15.498], [5.434, 7.325, 18.522], [0.088, 2.382, 21.892], [5.475, 2.179, 18.16], [1.903, 7.46, 12.813], [7.089, 7.625, 21.896], [8.835, 5.14, 23.656], [2.082, 7.425, 18.07], [8.861, 8.984, 19.773], [1.709, 6.226, 19.832], [5.338, 2.698, 23.709], [3.584, 5.097, 21.703], [0.097, 4.727, 19.627], [5.342, 3.675, 19.544], [7.086, 5.099, 21.701], [3.587, 2.375, 21.896], [5.336, 5.14, 23.659], [3.587, 3.847, 23.286], [8.84, 2.699, 23.712], [1.836, 1.264, 22.181], [0.803, 9.143, 14.487], [5.339, 7.95, 23.71], [7.088, 3.846, 23.284], [1.838, 5.141, 23.666], [9.903, 5.772, 18.024], [8.987, 0.152, 15.496], [3.959, 9.663, 16.18], [9.543, 10.18, 11.956], [7.717, 9.222, 15.115], [2.019, 9.571, 16.815], [6.957, 4.779, 16.197], [0.176, 4.83, 16.379], [1.739, 2.28, 18.592], [3.446, 2.94, 17.76], [1.669, 3.94, 15.339], [7.029, 5.982, 17.956], [7.312, 3.415, 17.845], [4.849, 8.337, 12.261], [6.435, 6.14, 12.527], [1.37, 6.446, 16.518], [2.406, 4.388, 13.335], [8.948, 8.093, 16.27], [7.18, 0.925, 18.085], [3.412, 3.05, 15.725], [5.155, 7.127, 13.792]]}, "structure_after_r2SCAN": {"cell_angstrom": [10.5, 10.5, 29.0], "elements": "Si O Si Si Si O O O O Si O O Si O O O O O Si O O Si O O Si Si O Si O Si O O O O Si O O Si O Si O O O Si Si O Si Si Si O Si O O O Si O O O O O O O O Si O O O O O Si O O O Hf Hf Hf Hf Hf Hf O Hf O Hf O O O O O Hf Hf O O O O Hf O O O Hf O O O O O Hf O O O O Hf Hf Hf Hf O O O O O O O O Hf O Hf O O O Hf O O O O Hf O O O O Hf O Hf O O Hf O O O Sn O Sn O Sn Sn Li O O O O O O O Li O O Sn Sn", "tags": "111101100011101111100011001001100010010001111001001111000110010000110111121221211111212122211222211112121211212212112211112112211122112222221222111111111111111111111", "positions_angstrom": [[8.93, 8.57, 11.949], [7.725, 1.416, 12.199], [4.768, 8.591, 10.616], [2.383, 7.42, 9.528], [8.864, 7.868, 6.446], [10.219, 2.231, 11.945], [1.416, 6.392, 10.308], [5.533, 2.681, 6.783], [7.373, 4.471, 6.143], [2.384, 2.802, 8.999], [3.113, 8.592, 10.342], [9.26, 4.123, 10.399], [5.449, 4.902, 11.958], [10.433, 10.126, 8.674], [4.987, 10.165, 10.499], [8.879, 1.228, 9.909], [8.209, 8.448, 10.504], [3.298, 1.706, 9.795], [7.46, 7.555, 9.387], [9.747, 3.645, 5.494], [7.304, 3.575, 8.587], [9.928, 2.061, 5.874], [0.2, 2.925, 17.297], [2.902, 10.053, 12.774], [4.35, 5.27, 8.903], [6.373, 3.944, 7.293], [3.482, 8.057, 14.406], [0.784, 9.171, 7.662], [3.167, 4.187, 8.784], [0.813, 6.45, 11.794], [0.681, 4.801, 12.105], [6.188, 0.344, 5.764], [8.029, 0.079, 7.61], [1.421, 7.861, 8.347], [0.093, 3.575, 11.107], [2.064, 2.247, 7.535], [4.922, 0.519, 8.117], [6.229, 1.92, 11.875], [10.311, 8.581, 6.525], [8.949, 4.845, 6.276], [3.718, 6.763, 8.982], [9.968, 7.299, 11.969], [7.958, 8.476, 13.227], [8.446, 4.629, 9.114], [4.743, 0.972, 9.646], [1.906, 10.106, 6.978], [2.13, 1.106, 6.402], [9.141, 1.069, 11.508], [5.07, 1.144, 6.617], [5.334, 5.141, 7.634], [3.76, 0.851, 13.254], [5.813, 8.78, 14.956], [5.862, 1.948, 10.29], [7.694, 5.967, 9.6], [7.746, 10.481, 6.004], [3.649, 1.097, 5.818], [9.071, 6.394, 5.771], [5.055, 4.98, 10.367], [5.279, 0.903, 12.722], [9.815, 1.931, 7.503], [0.899, 1.515, 5.403], [6.018, 3.432, 12.366], [9.45, 4.824, 7.833], [9.256, 0.728, 8.442], [8.181, 7.773, 7.931], [7.981, 8.925, 5.564], [4.175, 5.291, 12.958], [3.248, 2.393, 13.265], [8.751, 1.072, 5.287], [2.287, 8.634, 13.403], [5.886, 7.935, 9.57], [1.137, 3.139, 9.961], [5.609, 3.045, 15.652], [7.337, 8.605, 22.813], [7.398, 4.306, 19.182], [9.087, 6.021, 21.714], [5.585, 0.769, 21.712], [3.666, 4.198, 19.094], [5.585, 6.019, 21.715], [8.948, 5.764, 19.63], [9.013, 7.058, 17.923], [4.114, 8.013, 17.333], [0.196, 9.206, 15.965], [5.752, 5.754, 19.6], [2.084, 9.9, 23.183], [0.351, 7.98, 17.746], [0.34, 4.612, 21.235], [1.989, 3.187, 19.335], [0.336, 8.608, 22.814], [2.085, 6.019, 21.719], [0.332, 9.862, 21.23], [2.278, 8.385, 19.274], [3.953, 5.574, 17.679], [3.834, 9.857, 21.228], [0.336, 3.356, 22.816], [7.337, 1.882, 21.424], [2.083, 2.206, 23.239], [5.573, 8.439, 19.361], [9.14, 1.621, 17.876], [3.824, 0.711, 14.924], [9.114, 0.526, 19.582], [9.087, 7.457, 23.241], [2.138, 0.395, 19.526], [5.585, 9.898, 23.184], [7.286, 9.616, 19.118], [0.337, 7.138, 21.424], [8.99, 4.375, 15.074], [10.621, 0.171, 17.529], [9.084, 9.898, 23.188], [3.864, 9.634, 19.133], [9.087, 0.77, 21.713], [3.836, 8.606, 22.812], [0.51, 9.535, 19.179], [2.086, 7.459, 23.242], [4.562, 0.075, 17.39], [9.078, 3.118, 19.364], [7.338, 9.856, 21.228], [3.835, 7.132, 21.426], [5.585, 0.585, 19.576], [7.245, 8.206, 17.474], [5.988, 6.104, 15.428], [5.657, 6.866, 17.938], [0.335, 1.89, 21.421], [5.683, 1.793, 17.756], [1.954, 7.252, 12.613], [7.337, 7.132, 21.425], [9.083, 4.648, 23.185], [2.284, 6.996, 17.626], [9.034, 8.525, 19.327], [1.969, 5.715, 19.356], [5.586, 2.206, 23.238], [3.832, 4.605, 21.232], [0.305, 4.244, 19.16], [5.562, 3.246, 19.137], [7.333, 4.606, 21.23], [3.835, 1.883, 21.424], [5.584, 4.647, 23.188], [3.834, 3.354, 22.815], [9.087, 2.207, 23.241], [2.083, 0.771, 21.71], [0.943, 9.085, 14.145], [5.586, 7.457, 23.239], [7.336, 3.354, 22.813], [2.086, 4.649, 23.195], [10.194, 5.391, 17.596], [9.018, -0.151, 15.507], [4.026, 9.408, 15.853], [9.622, 10.07, 11.902], [7.774, 8.884, 15.158], [2.16, 9.204, 16.564], [7.137, 4.44, 15.763], [0.328, 4.514, 15.906], [1.923, 1.768, 18.1], [3.673, 2.645, 17.354], [1.848, 3.64, 14.953], [7.345, 5.576, 17.53], [7.494, 3.019, 17.353], [4.94, 8.127, 12.117], [6.55, 5.962, 12.508], [1.547, 6.14, 16.006], [2.505, 4.221, 13.101], [9.225, 7.661, 15.856], [7.353, 0.526, 17.64], [3.608, 2.828, 15.326], [5.26, 6.988, 13.695]]}, "run_times": ["melt and quench of 2 cells with the learned potential PET-MAD, 64 runs (165 atoms): 2,043 to 7,352 s each on 4 vCPUs (AMD EPYC, Intel Xeon).", "r²SCAN relaxation, 126 runs (165 atoms): 115 to 735 s each on 16 vCPUs (AMD EPYC, Intel Xeon).", "HSE06 single point, 3 runs (165 atoms): 440 to 572 s each on 16 vCPUs (AMD EPYC)."]}